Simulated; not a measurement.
{"formula": "Ba2MgGa2P4", "space_group": "C2/m", "property": "point defect", "of": {"defect": "Gd on Ba's site"}, "method": {"name": "HSE06 supercell at one k-point, with the atoms held where r²SCAN left them after a search in PBEsol, and corrected for its size, with the 4f electrons of Gd held in the core, as many as Gd³⁺ has", "program": "VASP 6.6.1, with our DFT code for the band gap and the permittivities, and pydefect 0.10.1 for the correction", "known_error": "This sort of defect wasn't checked systematically, but donors' levels deeper than 0.1 eV were 0.3 eV from measured ones on average, and anion vacancies' 0.5 eV; any level at which the 4f shell of Gd gains or loses an electron is missing, and so is any charge that needs one."}, "notes": ["Charges from +1 to −1 were calculated, in a supercell of 54 atoms whose images lie 10.6 Å apart. There, at one mean-value k-point, away from Γ, VASP relaxed eleven defect structures with PBEsol, and then, with r²SCAN, the best at each charge that the defect held. A relaxation stops, often at its first step in the second functional, once it is predicted to gain under 4 meV more in the first or 8 meV in the second, and that gain is counted. One that runs out of steps may have up to 50 meV left. The size correction (after Kumagai and Oba) uses a static permittivity of 18 to 36 by axis.", "Only the nearest neighbours are listed, so longer bonds may be left out.", "A shallow level's depth isn't the hybrid's own, since the model takes its mass and permittivity from the study in r²SCAN."], "caution": "Some of these results are doubtful; see the notes after them.", "values": {"host_band_gap_eV": 0.91, "stable_charges": [1, 0], "transition_levels": [{"charges": "+1/0", "above_valence_band_eV": 0.9, "below_conduction_band_eV": 0.01, "kind": "shallow donor"}]}, "structure": {"cell": {"a": 15.57, "b": 3.944, "c": 7.37, "beta": 108.85}, "sites": [["Ba", "4i", 0.1223, 0, 0.5443], ["Mg", "2a", 0, 0, 0], ["Ga", "4i", 0.3335, 0, 0.0152], ["P", "4i", 0.214, 0, 0.1839], ["P", "4i", 0.4794, 0, 0.2307]], "relaxed_in": "r²SCAN", "starting_structure": "a calculated one from the Alexandria database"}, "ground_state": {"method": "r²SCAN", "program": "our DFT code", "energy_above_hull_meV_per_atom": 72, "magnetic_order": "none"}, "notes_on_the_results": {"notes": ["VASP then ran HSE06 on two of the defect's structures and on the perfect cell, with the atoms held. Those are the states that were stable in r²SCAN or might become so, and the hybrid hasn't tested any other charge. The valence-band top is the perfect cell's highest level, moved by r²SCAN's step from its k-point to the true top, and the gap of 0.9 eV is HSE06's by our DFT code.", "As the Fermi level rises through the gap, the defect's charge goes from +1 to 0. (+1/0) is shallow: no deeper state of its electron was found, and a hydrogen-like model with a calculated band mass of 0.45 free-electron masses binds it by roughly 0.011 eV. No negative state was found to be stable in the gap.", "Counting from the valence-band top, the study from r²SCAN's energies, in the same gap, has (+1/0) shallow, about 0.011 eV from the conduction-band bottom by a hydrogen-like model.", "At a charge of +1, it has 5 P at 2.83 to 3.24 Å, 3 Ba at 3.45 to 4.01 Å and 1 Mg at 3.50 Å, where Ba had 7 P at 3.29 to 3.40 Å, 3 Ba at 3.65 to 3.94 Å, 3 Ga at 3.67 to 3.94 Å and 1 Mg at 3.84 Å (of which 3 Ga are now 3.87 to 4.48 Å away and 2 P are now 3.78 to 3.81 Å away), and lies 0.6 Å off the site.", "In HSE06 some of the charge is in a band at a charge of 0, so that state is left out.", "The 4f electrons of Gd are held in the core, so any band edge, level or trapping that they would bring is left out. At a charge of −1 the extra electrons spread widely from each of the search's usual starting structures that settled in PBEsol, whose conduction band lies too low. So four distorted starting structures were relaxed again at a k-point where that band lies 0.29 eV higher. The lowest structure that kept those electrons localised was relaxed in r²SCAN at the usual k-point, and kept them there too.", "These further numbers aren't settled. A state at a charge of 0 isn't counted, since some of the charge is in a band. If it is counted, then by HSE06's own states, at +1 and 0, (+1/0) lies 0.24 eV inside the conduction band. The energy of so spread an electron depends on the cell. At its one k-point, the perfect crystal's lowest empty level lies 0.43 eV above the conduction-band bottom, and the electron gains up to 0.10 eV by exchange with itself.", "The remaining notes are on the crystal's structure and ground state.", "At its size, the gap in r²SCAN is typically 20 to 40% too narrow, by our tests, and can be under half the real one."]}, "run_times": {"this_property": ["Our DFT code, r²SCAN single point (9 atoms, 48 k-points): 11 s on 4 vCPUs (AMD EPYC).", "Our DFT code, HSE06 single point with band energies (9 atoms, 80 k-points, bands at 5 k-points): 2.4 min on 16 vCPUs (AMD EPYC).", "Our DFT code, r²SCAN single point with band energies (9 atoms, 96 k-points, bands at 4 k-points): 13 s on 4 vCPUs (AMD EPYC).", "Our DFT code, r²SCAN DFPT Γ-point phonons, permittivity and Born charges with their ground state (9 atoms, 135 k-points, 450-point k-mesh for the density and further k-points of its own for the field's response): 72 s on 16 vCPUs (AMD EPYC).", "pydefect, finite-size charge corrections, 12 runs: 2 to 3 s each on 4 vCPUs (AMD EPYC), summing to 25 s.", "Its runs, timed or not, include those on the perfect crystal, and the semilocal search for the defect's structures."]}}